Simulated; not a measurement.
{"formula": "BiTeO4", "space_group": "C2", "property": "vacancy", "of": {"defect": "Bi vacancy", "site": ["Bi", "4c", 0.2251, 0.5085, 0.0986], "charge": 0}, "method": {"name": "r²SCAN supercell, relaxed in a fixed cell", "program": "dft", "known_error": "In 25 pure metals the vacancy's energy was 0.3 eV from the measured one on average and up to 1.1 eV off, and five vacancies other than O's in compounds with a gap were 0.2 to 1.1 eV too low; no alloy or metallic compound was checked, and of magnetic compounds only two oxides, whose O vacancies were 0.3 and 0.9 eV too high."}, "notes": ["It is in a supercell of 72 atoms that repeats every 10.3 Å.", "In the compound the chemical potential of Bi is at most its element's, and wherever it is lower, the vacancy costs less by as much.", "Only the neutral defect was calculated, though in a crystal with a gap a charged one may cost less.", "An element's sites are numbered in the order in which the structure lists them.", "The values leave out spin–orbit coupling.", "The remaining notes are on the crystal's structure and ground state.", "With spin–orbit coupling a gap in r²SCAN is usually too narrow, so it needn't be nearer the real one than the gap without."], "structure": {"cell": {"a": 12.788, "b": 5.608, "c": 10.306, "beta": 114.56}, "sites": [["Bi", "2a", 0, 0, 0], ["Bi", "2b", 0, 0.0673, 0.5], ["Bi", "4c", 0.2251, 0.5085, 0.0986], ["Te", "4c", -0.0006, 0.552, 0.2493], ["Te", "4c", 0.2328, 0.6301, 0.6354], ["O", "4c", 0.0685, 0.767, 0.4058], ["O", "4c", 0.0784, 0.331, 0.9065], ["O", "4c", 0.1003, 0.6675, 0.1662], ["O", "4c", 0.0989, 0.3019, 0.3584], ["O", "4c", 0.1033, 0.7924, 0.874], ["O", "4c", 0.111, 0.4527, 0.6699], ["O", "4c", 0.1833, 0.9416, 0.6541], ["O", "4c", 0.1849, 0.148, 0.1585]], "relaxed_in": "r²SCAN", "starting_structure": "a calculated one from the Alexandria database"}, "values": {"formation_energy_with_its_atom_put_in_its_element_eV": 6.41, "the_same_with_no_atom_moved_eV": 8.35, "element_as": "rhombohedral Bi (space group R-3m)", "change_of_net_moment_muB": 1.0}, "ground_state": {"method": "r²SCAN", "program": "dft", "energy_above_hull_meV_per_atom": 0, "magnetic_order": "none"}, "notes_on_the_results": {"notes": ["Of the sites that DFT relaxed, the cheapest is Bi3.", "Relaxing moves the nearest atoms: 5 O by between 0.97 Å inwards and 0.33 Å outwards. That counts only the distance from the site, and the whole move is up to 2.02 Å. The distances that shorten by 0.4 Å or more, to under 3.6 Å, are 1 O–Te from 2.54 to 1.97 Å, 1 O–O from 2.98 to 1.31 Å, 1 Bi–O from 3.39 to 2.67 Å, 1 Te–Te from 3.88 to 3.45 Å, 1 O–Te from 3.77 to 3.01 Å, 1 Bi–O from 3.84 to 3.43 Å and 5 more, which may include new bonds. One further Te atom moves by 0.6 Å.", "The crystal's gap in r²SCAN is 3.00 eV, and the vacancy leaves 1.0 electrons in it, about 0.3 eV above the valence band, and 1.0 empty states in it, about 1.8 eV above the valence band.", "A learned potential (PET-OMat) gave DFT its first guess. It also pushed the atoms around this vacancy to look for other minima, and the lowest that it reached in that way led DFT to a higher form. Eight further starting structures for DFT, on one of the sites, had a new bond between two of the vacancy's anions, or one anion moved into the empty site. One of the second kind gave the lowest form. Such a starting structure might lower another site too. Also relaxed: Bi3 from a starting structure with an anion in the empty site, 0.20 eV higher (its largest move is O's 2.14 Å, its shortest new contact is O–O at 1.30 Å and its highest filled level lies about 0.6 eV above the valence band); Bi3 from a starting structure with bonded anions, 0.29 eV higher (its largest move is O's 1.56 Å, its shortest new contact is O–O at 1.32 Å and its highest filled level lies about 0.7 eV above the valence band); Bi3 from a pushed guess, 0.35 eV higher (its largest move is O's 0.83 Å and its shortest new contact is O–O at 1.43 Å); Bi3 from a starting structure with bonded anions, 0.38 eV higher; Bi3 from a starting structure with bonded anions, 0.43 eV higher; Bi3 from its first guess, 0.91 eV higher; Bi3 from a starting structure with bonded anions, 0.94 eV higher. Further sites were relaxed only with that potential, which can't rule out Bi1 and Bi2.", "The remaining notes are on the crystal's structure and ground state.", "Without spin–orbit coupling, a wide gap in r²SCAN of an oxide of Bi is typically within about 10% of the measured edge of absorption."]}, "run_times": {"this_property": ["The learned potential PET-OMat, relaxations of a supercell with a vacancy (71 atoms, 3 defect positions): 71 s on 16 vCPUs (AMD EPYC).", "r²SCAN relaxation in a fixed cell, 23 runs (9 k-points): from 44 s (72 atoms, 8 steps) to 7.3 min (71 atoms, spin-polarised, 25 steps) on 16 vCPUs (AMD EPYC), summing to 42 min.", "r²SCAN single point, 26 runs: from 12 s (24 atoms, 81 k-points) to 1.9 min (71 atoms, 3×3×3 k-mesh, spin-polarised) on 16 vCPUs (AMD EPYC), summing to 20 min.", "r²SCAN single point (24 atoms, 27 k-points): 16 s on 4 vCPUs (AMD EPYC).", "Together these used 17 vCPU-hours.", "Its runs, timed or not, include those on the perfect crystal, but not any shared ones behind its element's energy."]}}